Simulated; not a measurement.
{"formula": "HfCrAl4", "space_group": "Pmma", "property": "Bader charges", "method": {"name": "r²SCAN, with Bader's analysis of the density", "program": "our DFT code", "known_error": "In our tests on over 100 crystals, our DFT code's and VASP's mean charges of an element differed by 0.01 e in the median, and by about 0.3 e at most, in perchlorates, where our DFT code's match a calculation with all the electrons."}, "notes": ["Sites are numbered by element in the order of the structure's list, and are given only where an element's atoms differ by 0.05 e or more.", "A Bader charge is not an oxidation state: in a salt it's usually smaller, and in an alloy it also counts how the atoms share the space.", "Our own script averages the atoms' charges, and gives any maximum of the density on a bond between two like atoms of a non-metal or metalloid to those atoms.", "Electrons between the atoms, as in an electride, count as an atom's unless the density has a maximum there.", "The values leave out spin–orbit coupling.", "The remaining notes are on the crystal's structure and ground state.", "r²SCAN puts the magnetic metals Cr, Fe and Co too low in energy beside many of their compounds, so one that has been made can seem unstable, most of all where that element is among its competing phases.", "r²SCAN can give a metal moments that are too large, or that the real one lacks, and can choose the wrong order."], "structure": {"cell": {"a": 7.665, "b": 3.945, "c": 6.575}, "sites": [["Hf", "2e", 0.25, 0, 0.3735], ["Cr", "2e", 0.25, 0, 0.7852], ["Al", "2a", 0, 0, 0], ["Al", "2f", 0.25, 0.5, 0.0459], ["Al", "4j", 0.0591, 0.5, 0.6839]], "relaxed_in": "r²SCAN", "starting_structure": "a guess, made by putting other elements into a known structure and scaling its cell"}, "values": {"mean_charges_e": {"Hf": 1.19, "Cr": -2.89, "Al": 0.42}, "charges_of_unlike_sites_e": {"Al1": 0.88, "Al2": 0.17, "Al3": 0.32}, "mean_basin_volumes_Å3": {"Hf": 17.5, "Cr": 25.6, "Al": 14.1}}, "ground_state": {"method": "r²SCAN", "program": "our DFT code", "energy_above_hull_meV_per_atom": 255, "magnetic_order": "antiferromagnetic"}, "run_times": {"this_property": ["Our DFT code, r²SCAN single point with Bader charges (24 atoms, 240 k-points, spin-polarised): 2.0 min on 16 vCPUs (AMD EPYC)."]}}